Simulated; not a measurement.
{"formula": "TbCo2Si2", "space_group": "I4/mmm", "property": "electron–phonon coupling and superconductivity", "method": {"name": "Harmonic phonons and their coupling to the electrons by linear response in r²SCAN, without spin–orbit coupling, and then the isotropic Eliashberg equations, with an assumed μ* of 0.13, the conventional value (arXiv:cond-mat/9604124), which we take at the phonons' root mean square energy", "program": "our DFT code", "known_error": "In our tests on 39 superconductors it gave 0.3 to 5.5 times the measured transition temperature, and typically 1.3 times, on 20 its λ was typically 1.5 times the value inferred from experiment, and a few metals that hardly superconduct, or don't, got transitions of up to 12 K, but no crystal in those tests has 4f moments."}, "notes": ["The mesh of phonons stands for a supercell 12 Å wide. The electrons' smearing of 0.4 eV, with which the phonons were calculated, can hide a weak charge-density wave. For the sums over the Fermi surface, the phonons and their coupling were interpolated onto a much denser mesh.", "The 4f moments of Tb, which would break the pairs and could remove any transition, are left out.", "A transition temperature of zero means that none was found down to 0.1 K.", "The remaining notes are on the crystal's structure and ground state.", "Tb is calculated as trivalent, with its 4f electrons held in the core, so their moment and levels are left out. Its PAW file is pslibrary's, regenerated with an added f projector that was set by agreement with VASP."], "caution": "Some of these results are doubtful; see the notes after them.", "values": {"electron_phonon_coupling_lambda": 0.18, "lambda_by_the_element_that_moves": {"Tb": 0.05, "Co": 0.07, "Si": 0.06}, "three_lowest_branches_share_of_lambda_percent": 28, "most_strongly_coupled_share_of_the_zone_that_gives_half_of_lambda_percent": 43, "superconducting_temperature_without_4f_moments_K": 0.0, "superconducting_temperature_at_other_mu_star_without_4f_moments_K": {"0.10": 0, "0.16": 0}, "superconducting_temperature_anisotropic_without_4f_moments_K": 0.0, "sommerfeld_coefficient_with_phonon_enhancement_mJ_per_K2_per_mol_of_formula_units": 5.9, "states_of_both_spins_at_fermi_level_per_eV_per_atom": 0.43, "plasma_energy_eV": 4.1, "root_mean_square_fermi_speed_1e6_m_per_s": 0.47, "coupling_weighted_logarithmic_mean_phonon_energy_meV": 24, "coupling_weighted_root_mean_square_phonon_energy_meV": 31, "lambda_times_mean_square_phonon_energy_meV2": 170, "phonon_energy_below_which_half_of_lambda_lies_meV": 25, "highest_phonon_energy_meV": 50}, "structure": {"cell": {"a": 3.855, "c": 9.74}, "sites": [["Tb", "2a", 0, 0, 0], ["Co", "4d", 0, 0.5, 0.25], ["Si", "4e", 0, 0, 0.3701]], "relaxed_in": "r²SCAN", "starting_structure": "a measured one from the Crystallography Open Database"}, "ground_state": {"method": "r²SCAN", "program": "our DFT code", "energy_above_hull_meV_per_atom": 0, "magnetic_order_without_4f_moments": "none"}, "notes_on_the_results": {"notes": ["With an eighth of the points on the mesh for the Fermi surface, λ comes out within 1%. The full mesh's density of states is within 3% of the converged one. The phonons' own mesh wasn't refined. The phonons were calculated directly at none of the wavevectors that would double the primitive cell, so an instability there could be missed."]}, "run_times": {"this_property": ["Our DFT code, r²SCAN single point, 2 runs (5 atoms): 8 s (147 k-points) and 15 s (1,200 k-points) on 4 vCPUs (Intel Xeon).", "Our DFT code, r²SCAN relaxation (5 atoms, 512 k-points, 2 steps): 14 s on 4 vCPUs (Intel Xeon).", "Our DFT code, r²SCAN DFPT electron–phonon coupling with its ground state, Boltzmann resistivity and Eliashberg equations (5 atoms, 9×9×9 k-mesh, 3×3×3 q-mesh, 22×22×22 fine k- and q-mesh): 7.4 min on 60 vCPUs (AMD EPYC).", "Together these used 7.4 vCPU-hours."]}}